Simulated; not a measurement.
{"formula": "HfTiO4", "space_group": "P2/c", "property": "point defect", "of": {"defect": "Nb on Hf's site"}, "method": {"name": "r²SCAN supercell at one k-point, searched from several starting structures in PBEsol, relaxed in VASP, given its energies by single points in our DFT code, corrected for its size, and set against HSE06's band edges", "program": "VASP 6.6.1 for the supercells' structures, with our DFT code for their energies, our DFT code for the band edges and the permittivity, and pydefect 0.10.1 for the correction", "known_error": "Twenty donors' levels were 0.15 eV from measured ones on average, but the seven deeper than 0.1 eV were 0.4 off and the worst 1.4; formation energies were 0.5 eV off for Schottky and Frenkel pairs, nearly all in halides, and a like calculation of neutral oxygen vacancies was 0.8 eV off. All those tests but the oxygen vacancies' had VASP's energies for the supercells, and not our DFT code's. The cells weren't relaxed again in our DFT code, which would usually change the energies only slightly. A capture's relaxation and emission peak are more sensitive to that."}, "notes": ["Charges from +1 to −1 were calculated, in a supercell of 96 atoms whose images lie 10.3 Å apart. There, at one mean-value k-point, away from Γ, VASP relaxed ten defect structures with PBEsol, and then, with r²SCAN, the best at each charge that the defect held. A relaxation stops, often at its first step in the second functional, once it is predicted to gain under 4 meV more in the first or 8 meV in the second, and that gain is counted. One that runs out of steps may have up to 50 meV left. The size correction (after Kumagai and Oba) uses a static permittivity of 19 to 44 by axis.", "Where Nb has a partly filled d or f shell, its levels are less sure, since r²SCAN misplaces such a shell.", "Each charge's spin was chosen at a k-point that splits degenerate levels, and in PBEsol unless another came close there, so a higher one may be the true one. Only the nearest neighbours are listed, so longer bonds may be left out. In such a compound of Ti, HSE06's gap may be too wide as well as too narrow, and the levels' depths err with it. The edges' error also passes into the formation energies of charged states, and of those with a shallow or localised carrier.", "The remaining notes are on the crystal's structure and ground state.", "In a wide-gap oxide of Ti, V, Nb, Ta, Mo or W, the gap in r²SCAN is typically 0 to 15% below the measured edge of absorption, by our tests."], "caution": "Some of these results are doubtful; see the notes after them.", "structure": {"cell": {"a": 4.884, "b": 5.163, "c": 5.021, "beta": 97}, "sites": [["Hf", "2e", 0, 0.2369, 0.25], ["Ti", "2f", 0.5, 0.6971, 0.25], ["O", "4g", 0.2377, 0.0764, 0.5902], ["O", "4g", 0.2544, 0.4355, 0.9944]], "relaxed_in": "r²SCAN", "starting_structure": "a calculated one from the Alexandria database"}, "values": {"host_band_gap_eV": 4.83, "stable_charges": [1, 0], "further_charges_may_be_stable": true, "transition_levels": [{"charges": "+1/0", "above_valence_band_eV": 3.53, "below_conduction_band_eV": 1.3}], "formation_energy_with_fermi_level_at_valence_band_top_eV": {"+1": -3.03, "0": 0.5}, "formation_energy_with_fermi_level_in_mid_gap_eV": -0.62, "growth_for_these_energies": {"favours_the_defect": "most", "chemical_potentials_from_elements_at_0_K_eV": {"Nb": -2.4, "Hf": -5.24}, "in_equilibrium_with": ["the phases into which the crystal would decompose, in its place", "solid HfO₂ from the Materials Project", "solid TiO₂ from the Materials Project", "solid Ti₁₅NbO₃₂ from the Materials Project"]}, "unpaired_electrons": {"+1": 0, "0": 1}, "capture_of_a_carrier": {"charge_before": 0, "captures": "hole", "zero_phonon_line_eV": 3.53, "relaxation_energy_eV": 0.76, "mean_phonon_energy_meV": 77, "huang_rhys_factor": null, "classical_barrier_to_nonradiative_capture_eV": null, "emission_peak_if_radiative_eV": 2.77, "emission_width_at_300_K_eV": 0.6}}, "ground_state": {"method": "r²SCAN", "program": "our DFT code", "energy_above_hull_meV_per_atom": 17, "magnetic_order": "none"}, "notes_on_the_results": {"notes": ["Aligned by the mean electrostatic potential, HSE06's valence-band top lies 0.69 eV below r²SCAN's, and its conduction-band bottom 0.63 eV above r²SCAN's, whose gap is 3.51 eV with the supercell's settings. These values leave out spin–orbit coupling, which hardly changes the ground state's gap. Unless it is said below, a deep level stays put while those edges move, so its depth changes by that edge's shift.", "The formation energies and levels are from single points in our DFT code with r²SCAN, at the same k-point, on the structures that VASP relaxed: the perfect cell's and the defect's at charges of +1, 0 and −1. The elements' energies are our DFT code's too, as the chemical potentials are. The structures, the spins, the orbitals that decide which states count and the relaxation that follows a capture are VASP's. So are r²SCAN's own gap and band edges above, and the energy by which the perfect crystal traps a carrier, which therefore compares only roughly with the energies here.", "At a charge of +1, it has 8 O at 2.03 to 2.34 Å, where Hf had 8 O at 2.11 to 2.35 Å. At a charge of 0, with one unpaired electron and 87% of the atoms' spin on one Nb, it has 8 O at 2.10 to 2.35 Å, where Hf had 8 O at 2.11 to 2.35 Å. At a charge of −1, it has 8 O at 2.10 to 2.36 Å, where Hf had 8 O at 2.11 to 2.35 Å.", "These energies put the crystal 17 meV per atom above its competing phases of other formulas, which is within the functional's error, so it is taken as level with them, which narrows the chemical potentials' range or fixes them.", "At a charge of 0 the defect can capture a hole from the valence-band top, which frees 3.53 eV. The atoms then move, by 1.3 amu^½ Å in mass-weighted distance, and give 0.76 eV to phonons, so the emission peaks at 2.77 eV. Of that relaxation, 0.29 eV is the correction for the cell's size, mostly for the ions' polarisation beyond it. The motion and its forces are only those within the cell. By the forces that set off that motion, the phonons' mean energy is 77 meV. That makes the band 0.57 eV wide at half its height in the cold, and 0.60 eV at 300 K. The classical barrier to capture and the Huang–Rhys factor are too sensitive to the small forces that were left on the initial structure to be given. Any error in HSE06's gap passes into these energies. Stiff modes rule the phonons' mean energy, so a Huang–Rhys factor made from it would be a lower bound. This isn't the light of a transition within Nb's own d or f shells, which wasn't calculated. The hole is taken from its band's edge, though by this method it first traps itself in this crystal, by 0.46 eV, which would lower the zero-phonon line by as much. In our tests in GaN, this method's emission peaks were 0.15 to 0.9 eV too low.", "At a charge of −1, but for the move of the conduction-band bottom to HSE06's, electrons are bound hardly more deeply than in the perfect crystal, if at all, and may lie on the host. So that charge isn't counted. Whether a charge more negative than 0 is stable isn't known, since that turns on an energy that this method can't give.", "These numbers aren't settled, and are only for information. With the Fermi level at the valence-band top, the formation energy came out at 4.98 eV at a charge of −1. Counted from the valence-band top, the runs put the level (0/−1) at 4.48 eV.", "O₂ is taken as no richer than at 1000 K and 1 bar, and all else is at 0 K. With the Fermi level less than 3.03 eV above the valence-band top its energy is below zero, so it would form until it had pushed the Fermi level back."]}, "run_times": {"this_property": ["Our DFT code, r²SCAN single point, 5 runs: from 10 s (12 atoms, 90 k-points) to 3.2 min (96 atoms, 1 k-point, spin-polarised) on 4 vCPUs, summing to 7.4 min.", "Our DFT code, HSE06 single point with band energies (12 atoms, 40 k-points, bands at 5 k-points): 46 s on 16 vCPUs (AMD EPYC).", "Our DFT code, r²SCAN single point with band energies (12 atoms, 160 k-points, bands at 4 k-points): 12 s on 4 vCPUs (AMD EPYC).", "Our DFT code, r²SCAN DFPT Γ-point phonons, permittivity and Born charges with their ground state (12 atoms, 90 k-points, further k-points of its own for the field's response): 23 s on 16 vCPUs (AMD EPYC).", "pydefect, finite-size charge corrections, 12 runs: 2 to 3 s each on 4 vCPUs, summing to 28 s.", "Its runs, timed or not, include those on the perfect crystal, and any on an element, but not those behind its hull of competing phases."]}}